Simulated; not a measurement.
{"formula": "K3NaTl2I6", "space_group": "C2/m", "property": "orbital make-up of the electronic states", "method": {"name": "r²SCAN+rVV10, with Löwdin's projections of the states", "program": "our DFT code", "known_error": "In our tests on 61 crystals, our DFT code and VASP agreed within 0.05 eV on a centre and 1 point on a share nine times in ten, but another choice of orbitals often changes a share by 10 to 60% of itself, and typically moves a centre by 0.1 eV, or by 0.3 for an early metal's d and 0.7 for a metal's p."}, "notes": ["Our DFT code projects the states on free atoms' orbitals, made orthogonal by Löwdin's method, and our own script averages over energy, so counts and shares are approximate.", "A shell's centre is the mean energy of the middle 80% of its filled states, over all its element's atoms, and its marks are the means around their 10% and 90% points. Its count includes its share of the bonds, so a formally empty shell has one too.", "Energies are from the valence-band top, and states are counted down to −17 eV. A shell may have gaps between its marks, so its centre is a mean and needn't be a level. Weight in a distant band can pull a mark far out, and the centre too.", "The shares of the highest filled and the lowest empty state are means over any states that are degenerate with them. Those within 0.3 eV can differ, since a flatter band nearby can outweigh that state.", "The rest of the states lies in shells that aren't named, such as most elements' outer s, or in no orbital, as between the atoms. Most metals' empty p shells aren't projected on, so their neighbours' counts and shares take in part of that weight.", "These states are calculated without spin–orbit coupling, which would split I 5p and Tl 6p.", "The remaining notes are on the crystal's structure and ground state.", "Without spin–orbit coupling, the gap in r²SCAN+rVV10 of a halide of Tl or Pb is typically about 10% too narrow.", "With spin–orbit coupling a gap in r²SCAN+rVV10 is usually too narrow, so it needn't be nearer the real one than the gap without."], "structure": {"cell": {"a": 8.482, "b": 14.669, "c": 8.422, "beta": 109.66}, "sites": [["K", "2a", 0, 0, 0], ["K", "4g", 0, 0.3269, 0], ["Na", "2d", 0, 0.5, 0.5], ["Tl", "4h", 0, 0.1644, 0.5], ["I", "4i", 0.2649, 0, 0.7451], ["I", "8j", 0.2385, 0.3411, 0.7406]], "relaxed_in": "r²SCAN+rVV10", "starting_structure": "a calculated one from the Alexandria database"}, "values": {"filled_shells": {"K 3p": {"electrons_per_atom": 6.0, "centre_eV": -12.86, "lower_mark_eV": -12.9, "upper_mark_eV": -12.8}, "Tl 6s": {"electrons_per_atom": 2.0, "centre_eV": -3.65, "lower_mark_eV": -4.4, "upper_mark_eV": -0.1}, "Tl 6p": {"electrons_per_atom": 1.0, "centre_eV": null, "lower_mark_eV": null, "upper_mark_eV": -1.2}, "I 5p": {"electrons_per_atom": 5.6, "centre_eV": -1.2, "lower_mark_eV": -2.1, "upper_mark_eV": -0.5}}, "shares_within_0.3_eV_of_the_valence_band_top_percent": {"I 5p": 75, "Tl 6s": 22, "the rest": 2}, "shares_within_0.3_eV_of_the_conduction_band_bottom_percent": {"Tl 6p": 66, "I 5p": 7, "the rest": 27}, "shares_of_the_highest_filled_state_percent": {"I 5p": 76, "Tl 6s": 23, "the rest": 1}, "shares_of_the_lowest_empty_state_percent": {"Tl 6p": 59, "I 5p": 5, "the rest": 36}}, "ground_state": {"method": "r²SCAN+rVV10", "program": "our DFT code", "energy_above_hull_meV_per_atom": 18, "magnetic_order": "none"}, "notes_on_the_results": {"notes": ["Part of Tl 6p lies far down, among the s bands, which pull its lower mark down to −11.3 eV, and can pull its centre too, which comes out at −3.00 eV, so neither is given as a value.", "The highest energy at which K 3p holds most of the states is −12.79 eV, and the next band begins 1.15 eV above that."]}, "run_times": {"this_property": ["Our DFT code, r²SCAN+rVV10 single point with density of states (12 atoms, 4×4×4 k-mesh, 448-point k-mesh for the density of states): 63 s on 16 vCPUs (Intel Xeon)."]}}